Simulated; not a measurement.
{"formula": "NbS2", "space_group": "P6_3/mmc", "property": "a calculation that gave no result", "of": {"calculation": "a core-hole calculation", "settings": {"element": "Nb", "functional": "hse06"}}, "method": {"name": "a core-hole calculation in HSE06, for the crystal as relaxed in r²SCAN+rVV10", "program": "dft"}, "notes": ["The remaining notes are on the crystal's structure and ground state.", "r²SCAN+rVV10 can choose the wrong magnetic order, or give one to a crystal that really has none."], "caution": "The crystal's structure or ground state is in some doubt; see the notes after the results.", "structure": {"cell": {"a": 3.34, "c": 12.14}, "sites": [["Nb", "2b", 0, 0, 0.25], ["S", "4f", "1/3", "2/3", 0.1216]], "relaxed_in": "r²SCAN+rVV10", "starting_structure": "a calculated one from the Materials Project"}, "ground_state": {"method": "r²SCAN+rVV10", "program": "dft", "energy_above_hull_meV_per_atom": 0, "magnetic_order": "antiferromagnetic"}, "notes_on_the_results": {"notes": ["The DFT code gave no binding energy, since with the hole the supercell's moments or occupations changed by more than it allows for a hole.", "The remaining notes are on the crystal's structure and ground state.", "In its magnetic order, a distortion shifts atoms by up to 0.02 Å, which is averaged out in the structure that is given.", "Calculated moments can open a gap as narrow as this crystal's in one that is really a metal, as r²SCAN's do in TaSe₂, though a real gap may also be wider."]}, "run_times": {"this_calculation": ["HSE06 single point (24 atoms, 24 k-points, spin-polarised): 36 s on 16 vCPUs (AMD EPYC).", "PBEsol+U DFPT permittivity and Born charges with their ground state (24 atoms, 99 k-points, 1,152-point k-mesh for the field's response in a reduced basis, spin-polarised): 12 min on 32 vCPUs (Intel Xeon).", "pydefect, image-charge correction: 1 s on 4 vCPUs (Intel Xeon).", "HSE06 ΔSCF core-level binding energy from a ground state and a core-hole run, with its final state rejected (72 atoms, 8 k-points, spin-polarised): 1.7 h on 32 vCPUs (Intel Xeon).", "Together these used 60 vCPU-hours."]}}